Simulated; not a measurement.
{"formula": "Ta8W", "space_group": "I4/mmm", "property": "phonon-limited electrical resistivity", "method": {"name": "Harmonic phonons and their coupling to the electrons by linear response in r²SCAN, without spin–orbit coupling, and then the Boltzmann equation, whose result our own script scales to the converged plasma energy", "program": "dft", "known_error": "In our tests it gave 0.35 to 1.6 times the measured resistivities of 37 compounds, and typically 0.85 times."}, "notes": ["Its metals are perfectly ordered here, and a real alloy of them may not be. The resistivity is the ordered model's. Scattering by disorder is left out, and can far outweigh the phonons', so the disordered alloy's may be many times higher.", "The mesh of phonons stands for a supercell 17 Å wide. The electrons' smearing of 0.4 eV, with which the phonons were calculated, can hide a weak charge-density wave. For the sums over the Fermi surface, the phonons and their coupling were interpolated onto a much denser mesh.", "The resistivity that is given without an axis is the inverse of the conductivity's mean over directions, the mean free path is a mean too, and the plasma energy a root mean square.", "The mean free path isn't scaled to the converged plasma energy, and its convergence with the mesh for the Fermi surface wasn't checked. With an eighth of the points on the mesh for the Fermi surface, the resistivity comes out within 1%, and the wire's differs by under 1%. The full mesh's density of states is within 3% of the converged one. The phonons' own mesh wasn't refined.", "Spin–orbit coupling is left out, which may matter with Ta and W.", "In our tests on 20 superconductors, λ in r²SCAN was typically 1.5 times the value inferred from experiment."], "values": {"resistivity_300K_microohm_cm": 18, "resistivity_by_axis_300K_microohm_cm": {"a": 22, "c": 13}, "resistivity_rise_300K_percent_per_K": 0.35, "resistivity_77K_microohm_cm": 3.4, "resistivity_of_8nm_wire_along_best_of_three_axes_300K_microohm_cm": 18, "current_weighted_mean_free_path_300K_nm": 3.7, "drude_lifetime_300K_fs": 5.6, "electronic_thermal_conductivity_by_wiedemann_franz_300K_W_per_m_K": 40, "plasma_energy_eV": 6.9, "plasma_energy_by_axis_eV": {"a": 6.2, "c": 8.1}, "root_mean_square_fermi_speed_1e6_m_per_s": 0.55, "states_of_both_spins_at_fermi_level_per_eV_per_atom": 1.07, "electron_phonon_coupling_lambda": 0.81, "transport_electron_phonon_coupling": 0.75, "phonon_energy_below_which_half_of_the_transport_coupling_lies_meV": 14, "phonon_energy_below_which_half_of_the_resistivity_at_77K_lies_meV": 13}, "structure": {"cell": {"a": 9.883, "c": 3.275}, "sites": [["Ta", "8h", 0.3371, 0.3371, 0], ["Ta", "8i", 0.3345, 0, 0], ["W", "2a", 0, 0, 0]], "relaxed_in": "r²SCAN", "starting_structure": "a calculated one from the Alexandria database"}, "ground_state": {"method": "r²SCAN", "program": "dft", "energy_above_hull_meV_per_atom": 12, "magnetic_order": "none"}, "notes_on_the_results": {"notes": ["In μΩ cm, the resistivity is 1207 times the transport coupling, λ_tr, over the square of the plasma energy in eV, times 0.97 for how fully 300 K excites the phonons, and times 0.98 for the rest: the current favours the states that scatter least, and the bands change within kT of the Fermi level. The rise with temperature and the value at 77 K are by Ziman's formula, which at 77 K lay 10 to 80% above the full Boltzmann equation in our tests.", "The wire is a square one along c, the best of three directions at right angles, whose walls scatter every electron diffusely. Wires in other directions may differ: in our two tests on cubic metals, they gave up to 7% more in NiAl, and about twice as much in ReO₃."]}, "run_times": {"this_property": ["r²SCAN single point, 2 runs (9 atoms): 8 s (81 k-points) and 32 s (648 k-points) on 4 vCPUs (Intel Xeon).", "r²SCAN relaxation, 2 runs (9 atoms, 4 steps): 4 s (375 k-points) and 18 s (648 k-points) on 16 vCPUs.", "r²SCAN DFPT electron–phonon coupling with its ground state, Boltzmann resistivity and Eliashberg equations (9 atoms, 192 k-points, 24-point q-mesh, 3,000-point fine k- and q-mesh): 11 min on 60 vCPUs (Intel Xeon).", "Together these used 11 vCPU-hours."]}}